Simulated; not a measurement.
{"formula": "FePO4", "space_group": "P3_121", "property": "orbital make-up of the electronic states", "method": {"name": "r²SCAN+U (U = 2.5 eV on Fe), with Löwdin's projections of the states", "program": "our DFT code", "known_error": "In our tests on eleven compounds of Cr to Ni, VASP's U, which acts on other orbitals than our DFT code's, gave the d states 1 to 9 points more of the valence edge, in one made the lowest empty state another band's, and moved the d states' centre up by up to 0.4 eV and the anion's p down by up to 0.6 in the five where those were compared, while another choice of orbitals often changes a share by 10 to 60% of itself."}, "notes": ["Our DFT code projects the states on free atoms' orbitals, made orthogonal by Löwdin's method, and our own script averages over energy, so counts and shares are approximate.", "A shell's centre is the mean energy of the middle 80% of its filled states, over all its element's atoms, and its marks are the means around their 10% and 90% points. Its count includes its share of the bonds, so a formally empty shell has one too.", "What a shell has below the lowest energy that is counted, as in the 2s bands of N, O and F, is left out, so its count can be short.", "Energies are from the valence-band top, and states are counted down to −12 eV. A shell may have gaps between its marks, so its centre is a mean and needn't be a level. Weight in a distant band can pull a mark far out, and the centre too.", "The U lowers the filled states of the shell that it acts on and raises the empty ones, so these figures depend on its size.", "The shares of the highest filled and the lowest empty state are means over any states that are degenerate with them. Those within 0.3 eV can differ, since a flatter band nearby can outweigh that state.", "The rest of the states lies in shells that aren't named, such as most elements' outer s, or in no orbital, as between the atoms. Most metals' empty p shells aren't projected on, so their neighbours' counts and shares take in part of that weight.", "The remaining notes are on the crystal's structure and ground state.", "A real form can lie above another if it is made at high pressure or temperature. DFT can also misrank two forms, as r²SCAN puts rutile above anatase, and hcp Co above bcc.", "In our tests on oxides, the gap in r²SCAN with a U missed measured ones by 0.5 eV on average, and was about as often too wide as too narrow.", "r²SCAN+U can choose the wrong magnetic order, or give one to a crystal that really has none."], "caution": "The crystal's structure or ground state is in some doubt; see the notes after the results.", "values": {"filled_shells": {"Fe 3d": {"electrons_per_atom": 5.7, "centre_eV": -5.32, "lower_mark_eV": -7.5, "upper_mark_eV": -1.6}, "P 3p": {"electrons_per_atom": 1.0, "centre_eV": -5.07, "lower_mark_eV": -6.9, "upper_mark_eV": -2.4}, "O 2p": {"electrons_per_atom": 5.1, "centre_eV": -2.83, "lower_mark_eV": -6.8, "upper_mark_eV": -0.5}}, "shares_within_0.3_eV_of_the_valence_band_top_percent": {"O 2p": 89, "Fe 3d": 9, "the rest": 1}, "shares_within_0.3_eV_of_the_conduction_band_bottom_percent": {"Fe 3d": 87, "O 2p": 10, "P 3p": 1, "the rest": 2}, "shares_of_the_highest_filled_state_percent": {"O 2p": 89, "Fe 3d": 10, "the rest": 1}, "shares_of_the_lowest_empty_state_percent": {"Fe 3d": 88, "O 2p": 9, "P 3p": 2, "the rest": 1}}, "structure": {"cell": {"a": 5.044, "c": 11.308}, "sites": [["Fe", "3a", 0.4571, 0, "1/3"], ["P", "3b", 0.455, 0, "5/6"], ["O", "6c", 0.0969, 0.6799, 0.2708], ["O", "6c", 0.1444, 0.7348, 0.7931]], "relaxed_in": "r²SCAN+U (U = 2.5 eV on Fe)", "starting_structure": "a measured one from the Crystallography Open Database"}, "ground_state": {"method": "r²SCAN+U", "program": "our DFT code", "energy_above_hull_meV_per_atom": 16, "magnetic_order": "antiferromagnetic"}, "notes_on_the_results": {"notes": ["The remaining notes are on the crystal's structure and ground state.", "The crystal lies 16 meV per atom above another structure of this formula, one from the Materials Project in space group P-1."]}, "run_times": {"this_property": ["Our DFT code, r²SCAN+U single point with density of states (36 atoms, 108 k-points, 507-point k-mesh for the density of states, spin-polarised): 1.9 min on 16 vCPUs (AMD EPYC)."]}}